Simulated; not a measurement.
{"formula": "NH4AgWS4", "space_group": "I-4", "property": "band gap", "method": {"name": "HSE06, without phonons or spin–orbit coupling, but for the values that name the coupling", "program": "dft", "known_error": "In our tests on nine compounds of Cu with an early transition metal, HSE06 was usually too wide, by 0.3 eV on average, and in two such oxides of Ag it was within 0.25."}, "notes": ["HSE06's band edges were sought on its k-mesh, at points where the ground state's bands lie at or near their edges, and where its own levels pointed to a narrower gap. So a place that symmetry doesn't fix is usually taken from those bands, and is only rough.", "The change that spin–orbit coupling makes to the gap is from HSE06 made self-consistent with it.", "Coordinates of k are in the reciprocal axes of the conventional cell."], "values": {"band_gap_eV": 2.46, "gap_type": "indirect", "valence_top_at": "zone-boundary point k = (0.5, 0, 0.5)", "conduction_bottom_at": "zone-boundary point k = (1, 0, 0)", "least_direct_gap_eV": 2.77, "least_direct_gap_at": "near k = (0, 0, 0.67)", "band_gap_with_spin_orbit_eV": 2.44, "least_direct_gap_with_spin_orbit_eV": 2.74}, "structure": {"cell": {"a": 7.914, "c": 5.829}, "sites": [["Ag", "2a", 0, 0, 0], ["W", "2b", 0, 0, 0.5], ["N", "2c", 0, 0.5, 0.25], ["H", "8g", 0.0442, 0.4024, 0.3496], ["S", "8g", 0.1219, 0.7992, 0.7062]], "relaxed_in": "r²SCAN+rVV10", "starting_structure": "a calculated one from the Materials Project"}, "ground_state": {"method": "r²SCAN+rVV10", "program": "dft", "energy_above_hull_meV_per_atom": 28, "band_gap_eV": 1.83, "band_gap_with_spin_orbit_eV": 1.81, "magnetic_order": "none"}, "run_times": {"this_property": ["HSE06 single point with band energies, 2 runs (11 atoms): 15 s (3×3×3 k-mesh, bands at 3 k-points) and 24 s (45 k-points, bands at 6 k-points) on 16 vCPUs (AMD EPYC).", "HSE06+SOC single point with band energies (11 atoms, 3×3×3 k-mesh, bands at 3 k-points): 95 s on 16 vCPUs (AMD EPYC).", "Together these used 36 vCPU-minutes."]}}